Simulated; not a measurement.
{"formula": "NaSrIrH6", "space_group": "F-43m", "property": "Bader charges", "method": {"name": "r²SCAN, with Bader's analysis of the density", "program": "our DFT code", "known_error": "In our tests on over 100 crystals, our DFT code's and VASP's mean charges of an element differed by 0.01 e in the median, and by about 0.3 e at most, in perchlorates, where our DFT code's match a calculation with all the electrons."}, "notes": ["A Bader charge is not an oxidation state: in a salt it's usually smaller, and in an alloy it also counts how the atoms share the space.", "Our own script averages the atoms' charges, and gives any maximum of the density on a bond between two like atoms of a non-metal or metalloid to those atoms.", "The values leave out spin–orbit coupling.", "The remaining notes are on the crystal's structure and ground state.", "The gap in r²SCAN is typically 20 to 30% too narrow, by our tests.", "With spin–orbit coupling a gap in r²SCAN is usually too narrow, so it needn't be nearer the real one than the gap without."], "values": {"mean_charges_e": {"Na": 0.86, "Sr": 1.54, "Ir": -0.03, "H": -0.4}, "mean_basin_volumes_Å3": {"Na": 9.4, "Sr": 18.2, "Ir": 20.0, "H": 9.3}}, "structure": {"cell": {"a": 7.451}, "sites": [["Na", "4a", 0, 0, 0], ["Sr", "4b", 0.5, 0.5, 0.5], ["Ir", "4c", 0.25, 0.25, 0.25], ["H", "24g", 0.0258, 0.25, 0.25]], "relaxed_in": "r²SCAN", "starting_structure": "a calculated one, made by putting other elements into a structure from the Materials Project or the Crystallography Open Database and relaxing it with the learned potential PET-OMat"}, "ground_state": {"method": "r²SCAN", "program": "our DFT code", "energy_above_hull_meV_per_atom": 0, "magnetic_order": "none"}, "run_times": {"this_property": ["Our DFT code, r²SCAN single point with Bader charges (9 atoms, 7×7×7 k-mesh): 9 s on 4 vCPUs (Intel Xeon)."]}}